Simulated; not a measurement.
{"formula": "Sc3NiPt2", "space_group": "P-3m1", "property": "relaxed structure and formation energy", "method": {"name": "r²SCAN", "program": "our DFT code", "known_error": "On alloys and other crystals with few anions or none in our tests, it missed measured formation enthalpies by 0.05 eV per atom and volumes by 1.5% on average. Its competing phases and elements may have used any of our builds. Put on one zero, their energies agreed within 0.13 meV per atom in nine of ten, but about one magnetic run in fifty ended in another state."}, "notes": ["A learned potential took the relaxation's first steps, and DFT finished it. No distortion of lower symmetry was looked for, except any that an order of spins or orbitals brings, so the crystal may be unstable against one.", "The values with spin–orbit coupling rest on a further run, with no atom moved. All the others leave it out. In our tests on six compounds, our DFT code and VASP differed by 0.01 eV per atom on average in the coupling's effect on the formation energy.", "The hull is built from a list of measured and predicted phases of these elements, in the same method. Most of those were relaxed by a learned potential and then loosely by DFT, which in a few left the potential's cell as it was.", "In our tests the cohesive energies of 22 transition metals missed by 0.4 eV per atom on average, and a compound carries its elements' errors in proportion.", "The states at the Fermi level are averaged over about 0.1 eV.", "A label such as Sc1 counts that element's sites, in the structure's order.", "The formation energy is relative to hcp Sc (ferromagnetic in r²SCAN, unlike the real metal; the moments lower that metal by about 40 meV per Sc atom), ferromagnetic fcc Ni and fcc Pt.", "Our list of phases has no other structure of this formula, so none was compared."], "structure": {"cell": {"a": 4.585, "c": 11.252}, "sites": [["Sc", "2c", 0, 0, 0.2458], ["Sc", "2d", "1/3", "2/3", 0.0817], ["Sc", "2d", "1/3", "2/3", 0.5867], ["Ni", "2d", "1/3", "2/3", 0.8314], ["Pt", "1a", 0, 0, 0], ["Pt", "1b", 0, 0, 0.5], ["Pt", "2d", "1/3", "2/3", 0.3262]], "relaxed_in": "r²SCAN", "before_relaxation": {"source": "a calculated one from the Alexandria database", "space_group": "P-3m1", "cell": {"a": 4.612, "c": 11.336}, "sites": [["Sc", "2c", 0, 0, 0.2457], ["Sc", "2d", "1/3", "2/3", 0.082], ["Sc", "2d", "1/3", "2/3", 0.5866], ["Ni", "2d", "1/3", "2/3", 0.832], ["Pt", "1a", 0, 0, 0], ["Pt", "1b", 0, 0, 0.5], ["Pt", "2d", "1/3", "2/3", 0.3271]]}}, "values": {"formation_energy_eV_per_atom": -1.039, "energy_above_hull_meV_per_atom": 5, "cohesive_energy_eV_per_atom": 5.72, "band_gap_eV": 0.0, "states_at_fermi_level_per_eV_per_atom": 0.58, "unenhanced_sommerfeld_coefficient_mJ_per_K2_per_mol_of_atoms": 1.37, "density_g_per_cm3": 9.46, "volume_Å3_per_atom": 17.07, "magnetic_order": "none", "formation_energy_with_spin_orbit_eV_per_atom": -1.025, "band_gap_with_spin_orbit_eV": 0.0, "states_at_fermi_level_with_spin_orbit_per_eV_per_atom": 0.6, "dimensions_of_bonding": 3, "is_polar": false, "nearest_neighbours_Å": {"Sc–Ni": 2.75, "Sc–Pt": 2.75}, "neighbours": {"Sc1": "5 Pt (1 at 2.77, 3 at 2.80 and 1 at 2.86 Å), 3 Ni at 2.79 Å and 6 Sc (3 at 3.23 and 3 at 3.25 Å)", "Sc2": "4 Pt (1 at 2.75 and 3 at 2.80 Å), 4 Ni at 2.82 Å and 6 Sc (3 at 3.22 and 3 at 3.23 Å)", "Sc3": "1 Ni at 2.75 Å, 7 Pt (6 at 2.82 and 1 at 2.93 Å) and 6 Sc (3 at 3.25 and 3 at 3.29 Å)", "Ni": "8 Sc (1 at 2.75, 3 at 2.79 and 4 at 2.82 Å) and 6 Pt (3 at 3.19 and 3 at 3.26 Å)", "Pt1": "8 Sc (2 at 2.77 and 6 at 2.80 Å) and 6 Ni at 3.26 Å", "Pt2": "8 Sc (6 at 2.82 and 2 at 2.86 Å) and 6 Pt at 3.29 Å", "Pt3": "8 Sc at 2.75 to 2.93 Å, 3 Ni at 3.19 Å and 3 Pt at 3.29 Å"}, "lowest_mixture_of_other_formulas": [{"formula": "Sc3Pt2", "space_group": "P-3m1", "share_of_atoms": 0.417, "formation_energy_eV_per_atom": -1.157, "structure_is_from": "OQMD"}, {"formula": "ScPt", "space_group": "Cmcm", "share_of_atoms": 0.333, "formation_energy_eV_per_atom": -1.32, "structure_is_from": "OQMD"}, {"formula": "ScNi2", "space_group": "Fd-3m", "share_of_atoms": 0.25, "formation_energy_eV_per_atom": -0.488, "structure_is_from": "the Materials Project"}], "energy_above_that_mixture_meV_per_atom": 5}, "notes_on_the_results": {"notes": ["The ScPt in the mixture lies 15 meV per atom below a measured form, which is in space group Pm-3m (COD 1523662).", "The relaxed crystal is itself among the listed phases, one from Alexandria.", "No lower state came from starting with parallel or opposed spins."]}, "run_times": {"relaxation_and_ground_state": ["The learned potential PET-OMat, first guess at the structure, which DFT may not use (12 atoms): 7 s on 4 vCPUs (Intel Xeon).", "Our DFT code, r²SCAN single point, 7 runs (12 atoms): from 13 s (256 k-points, light settings) to 38 s (243 k-points, spin-polarised, light settings) on 4 vCPUs (AMD EPYC), summing to 2.6 min.", "Our DFT code, r²SCAN single point, 5 runs: from 13 s (12 atoms, 605 k-points) to 61 s (24 atoms, 128 k-points, spin-polarised, light settings) on 16 vCPUs (AMD EPYC), summing to 2.5 min.", "Our DFT code, r²SCAN relaxation (12 atoms, 243 k-points, 4 steps): 9 s on 16 vCPUs (AMD EPYC).", "Our DFT code, r²SCAN single point with band energies (12 atoms, 243 k-points, bands at 139 k-points): 12 s on 16 vCPUs (AMD EPYC).", "Our DFT code, r²SCAN single point with density of states (12 atoms, 144 k-points, 1,152-point k-mesh for the density of states): 11 s on 16 vCPUs (AMD EPYC).", "Our DFT code, r²SCAN+SOC single point with density of states (12 atoms, 144 k-points, 1,152-point k-mesh for the density of states): 32 s on 16 vCPUs (AMD EPYC).", "Together these used 68 vCPU-minutes."]}}